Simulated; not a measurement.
{"formula": "Sr2Y4Sb3N2", "space_group": "I4/mmm", "property": "plasma frequency and Fermi velocity", "method": {"name": "r²SCAN+rVV10", "program": "The DFT code and BoltzTraP2 26.3.1", "known_error": "In our tests on 28 metals, its plasma frequencies missed the measured ones by 13% in the median and were mostly too high, most of all in the magnets Fe and FeSn, at 1.7 and 2.6 times the measured."}, "notes": ["BoltzTraP2 interpolated the bands from 198 irreducible k-points. The sums over the Fermi surface are at 300 K, without spin–orbit coupling. The plasma frequency is Drude's, unscreened. All electrons are taken to have one mean free path λ, which isn't calculated. Correlations that make electrons heavier are left out."], "values": {"plasma_frequency_eV": 1.74, "rms_fermi_velocity_1e5_m_per_s": 3.51, "resistivity_times_mean_free_path_1e-16_ohm_m2": 59.5, "lowest_plasma_frequency_eV": 0.25, "highest_plasma_frequency_eV": 2.13, "resistivity_times_mean_free_path_along_best_axis_1e-16_ohm_m2": 40.0, "resistivity_times_mean_free_path_along_worst_axis_1e-16_ohm_m2": null}, "structure": {"cell": {"a": 4.724, "c": 25.586}, "sites": [["Sr", "4e", 0, 0, 0.3061], ["Y", "8g", 0, 0.5, 0.082], ["Sb", "2a", 0, 0, 0], ["Sb", "4e", 0, 0, 0.1711], ["N", "4e", 0, 0, 0.4081]], "relaxed_in": "r²SCAN+rVV10", "starting_structure": "a calculated one from the Alexandria database"}, "ground_state": {"method": "r²SCAN+rVV10", "program": "dft", "energy_above_hull_meV_per_atom": 107, "magnetic_order": "none"}, "notes_on_the_results": {"notes": ["The plasma frequency is 2.13 eV in the ab plane and 0.25 along c, with a root mean square of 1.74. On their own k-mesh, these sums have 0.25 states per eV and atom at the Fermi level.", "The resistivity times λ is 40.0 × 10⁻¹⁶ Ω m² in the ab plane and 2700 along c, with a harmonic mean of 59.5. A product of over 999 isn't given as a value, since it is only rough, and the k-mesh's noise can make it far too low."]}, "run_times": {"this_property": ["r²SCAN+rVV10 single point with band energies, 5 runs (11 atoms, 144 k-points): from 5 s (bands at 35 k-points) to 67 s (bands at 320 k-points) on 16 vCPUs, summing to 2.8 min.", "BoltzTraP2, band interpolation and Boltzmann transport, 3 runs (11 atoms, 5 bands): from 2 s (35 irreducible k-points) to 2 s (198 irreducible k-points) on 4 vCPUs (AMD EPYC), summing to 6 s.", "Together these used 46 vCPU-minutes."]}}